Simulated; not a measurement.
{"formula": "CsNa8B21O36", "space_group": "I-4", "property": "point defect", "of": {"defect": "N on O's site", "site": ["O", "8g", 0.0708, 0.1952, 0.5305]}, "method": {"name": "DD-RSH-CAM supercell at one k-point, with the atoms held where r²SCAN left them after a search in PBEsol, and corrected for its size", "program": "VASP 6.6.1, with our DFT code for the band gap and the permittivities, and pydefect 0.10.1 for the correction", "known_error": "Four deep acceptors' levels were 0.4 to 1.2 eV deeper than measured."}, "notes": ["VASP then ran DD-RSH-CAM on four of the defect's structures and on the perfect cell, with the atoms held. Those are the states that were stable in r²SCAN or might become so, and the hybrid hasn't tested any other charge. The valence-band top is the perfect cell's highest level, moved by r²SCAN's step from its k-point to the true top, and the gap of 9.6 eV is DD-RSH-CAM's by our DFT code. DD-RSH-CAM's share of exact exchange falls from 100% at short range to 43% at long range, which is the inverse of the crystal's electronic permittivity, and is half way between at 0.3 Å.", "Only the nearest neighbours are listed, so longer bonds may be left out.", "The remaining notes are on the crystal's structure and ground state.", "The gap in r²SCAN is typically 20 to 30% too narrow, by our tests."], "caution": "Some of these results are doubtful; see the notes after them.", "structure": {"cell": {"a": 15.045, "c": 6.599}, "sites": [["Cs", "2a", 0, 0, 0], ["Na", "8g", 0.1025, 0.3925, 0.9528], ["Na", "8g", 0.1734, 0.2119, 0.262], ["B", "2c", 0, 0.5, 0.25], ["B", "8g", 0.0177, 0.7851, 0.4811], ["B", "8g", 0.0463, 0.7374, 0.8413], ["B", "8g", 0.0878, 0.6135, 0.0722], ["B", "8g", 0.1044, 0.2131, 0.7226], ["B", "8g", 0.1182, 0.7688, 0.1728], ["O", "8g", 0.0258, 0.4225, 0.3735], ["O", "8g", 0.0414, 0.8021, 0.2892], ["O", "8g", 0.0501, 0.2436, 0.8709], ["O", "8g", 0.0559, 0.6407, 0.8878], ["O", "8g", 0.0708, 0.1952, 0.5305], ["O", "8g", 0.0722, 0.7503, 0.626], ["O", "8g", 0.1034, 0.7909, 0.9629], ["O", "8g", 0.1286, 0.6708, 0.2031], ["O", "8g", 0.193, 0.2024, 0.7541]], "relaxed_in": "r²SCAN", "starting_structure": "a calculated one from the Open Quantum Materials Database"}, "values": {"host_band_gap_eV": 9.65, "stable_charges": [2, 1, 0, -1], "transition_levels": [{"charges": "+2/+1", "above_valence_band_eV": 0.6, "below_conduction_band_eV": 9.05}, {"charges": "+1/0", "above_valence_band_eV": 2.16, "below_conduction_band_eV": 7.48}, {"charges": "0/-1", "above_valence_band_eV": 5.07, "below_conduction_band_eV": 4.58}]}, "ground_state": {"method": "r²SCAN", "program": "our DFT code", "energy_above_hull_meV_per_atom": 0, "magnetic_order": "none"}, "notes_on_the_results": {"notes": ["Charges from +3 to −1 were calculated, in a supercell of 132 atoms whose images lie 11.1 Å apart. There, at one mean-value k-point, away from Γ, VASP relaxed 16 defect structures with PBEsol, and then, with r²SCAN, the best at each charge that the defect held. A relaxation stops, often at its first step in the second functional, once it is predicted to gain under 4 meV more in the first or 8 meV in the second, and that gain is counted. One that runs out of steps may have up to 50 meV left. The size correction (after Kumagai and Oba) uses a static permittivity of 7.7 to 8.4 by axis. Of three sites it is on the one that is lowest at a charge of −1, by 0.64 and 1.24 eV in PBEsol. Its other charges were started only there, and on another site its levels may differ. Of the nine sites that O has, only three were calculated.", "As the Fermi level rises through the gap, the defect's charge goes from +2 to +1, then 0, then −1. (+2/+1) lies 0.60 eV above the valence-band top and 9.05 eV below the conduction-band bottom. (+1/0) lies 2.16 eV above the valence-band top and 7.48 eV below the conduction-band bottom. (0/−1) lies 5.07 eV above the valence-band top and 4.58 eV below the conduction-band bottom.", "Counting from the valence-band top, the study from r²SCAN's energies, in HSE06's gap of 6.6 eV, has (+1/0) at 0.38 eV; (0/−1) at 2.72 eV. That puts (+1/0) 6.18 eV and (0/−1) 3.84 eV below HSE06's conduction-band bottom.", "At a charge of −1, it has 2 B at 1.40 Å, where O had 2 B at 1.40 Å, and lies 0.3 Å off the site. At a charge of 0, with one unpaired electron and 81% of the atoms' spin on one N, it has 2 B at 1.45 Å, where O had 2 B at 1.40 Å, and lies 0.8 Å off the site. At a charge of +1, it has 2 B at 1.41 to 1.52 Å and 1 O at 1.69 Å, where O had 2 B at 1.40 Å, and lies 0.7 Å off the site, and one O atom has moved 1.2 Å towards the defect's site. At a charge of +2, with one unpaired electron and 70% of the atoms' spin on one N and one O, it has 2 B at 1.42 to 1.55 Å and 1 O at 1.63 Å, where O had 2 B at 1.40 Å, and lies 0.7 Å off the site, and one O atom has moved 1.3 Å towards the defect's site.", "At a charge of +2, DD-RSH-CAM leaves a force of 4.8 eV/Å, net of any in the perfect cell, on an atom, so that state might gain up to some tenths of an eV by relaxing.", "In the study in r²SCAN, the last hole at a charge of +2 and +1 is bound hardly more deeply, if at all, than one that traps itself in the perfect crystal, which gains 1.43 eV with its self-interaction avoided. So it may belong or pass to the host, and those charges may not be stable. In our tests on nine oxides of Zn, Cd or main-group metals, DD-RSH-CAM's gap was always wider than the measured one, by 0.7 eV on average. So this gap may be too wide, and levels may lie nearer one edge or both than is given."]}, "run_times": {"this_property": ["Our DFT code, r²SCAN DFPT permittivity and Born charges with their ground state (66 atoms, 24 k-points, further k-points of its own for the field's response): 57 s on 16 vCPUs (Intel Xeon).", "Our DFT code, RPA@r²SCAN dielectric matrix at one q-point with its ground state (66 atoms, 3 k-points, 3,115 empty bands, 100 eV screening cutoff): 12 min on 16 vCPUs (Intel Xeon).", "Our DFT code, DD-RSH-CAM single point (66 atoms, 3×3×3 k-mesh): 7.4 min on 32 vCPUs (Intel Xeon).", "Our DFT code, r²SCAN single point (66 atoms, 24 k-points): 8 s on 16 vCPUs (AMD EPYC).", "Our DFT code, HSE06 single point (66 atoms, 3×3×3 k-mesh): 4.5 min on 32 vCPUs (Intel Xeon).", "Our DFT code, r²SCAN single point with band energies (66 atoms, 24 k-points, bands at 4 k-points): 14 s on 16 vCPUs (AMD EPYC).", "Our DFT code, r²SCAN DFPT Γ-point phonons, permittivity and Born charges with their ground state (66 atoms, 24 k-points): 1.9 h on 16 vCPUs (AMD EPYC).", "pydefect, finite-size charge corrections, 19 runs: 2 to 4 s each on 4 vCPUs, summing to 53 s.", "Its runs, timed or not, include those on the perfect crystal, and the semilocal search for the defect's structures."]}}